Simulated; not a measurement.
{"formula": "ReAl6", "space_group": "Cmcm", "property": "relaxed structure and formation energy", "method": {"name": "r²SCAN", "program": "our DFT code", "known_error": "On alloys and other crystals with few anions or none in our tests, it missed measured formation enthalpies by 0.05 eV per atom and volumes by 1.5% on average. Its competing phases and elements may have used one too. Put on one zero, their energies agreed within 0.13 meV per atom in nine of ten, but about one magnetic run in fifty ended in another state."}, "notes": ["A learned potential took the relaxation's first steps, and DFT finished it. No distortion of lower symmetry was looked for, except any that an order of spins or orbitals brings, so the crystal may be unstable against one.", "The values with spin–orbit coupling rest on a further run, with no atom moved. All the others leave it out. In our tests on six compounds, our DFT code and VASP differed by 0.01 eV per atom on average in the coupling's effect on the formation energy.", "The hull is built from a list of measured and predicted phases of these elements, in the same method. Most of those were relaxed by a learned potential and then loosely by DFT, which in a few left the potential's cell as it was.", "In our tests the cohesive energies of 22 transition metals missed by 0.4 eV per atom on average, and a compound carries its elements' errors in proportion.", "The states at the Fermi level are averaged over about 0.1 eV.", "A label such as Al1 counts that element's sites, in the structure's order.", "The formation energy is relative to hcp Re and fcc Al.", "Our list of phases has no other structure of this formula, so none was compared."], "values": {"formation_energy_eV_per_atom": -0.212, "energy_above_hull_meV_per_atom": 15, "cohesive_energy_eV_per_atom": 4.37, "band_gap_eV": 0.0, "states_at_fermi_level_per_eV_per_atom": 0.2, "unenhanced_sommerfeld_coefficient_mJ_per_K2_per_mol_of_atoms": 0.47, "density_g_per_cm3": 5.15, "volume_Å3_per_atom": 16.02, "magnetic_order": "none", "formation_energy_with_spin_orbit_eV_per_atom": -0.2, "band_gap_with_spin_orbit_eV": 0.0, "states_at_fermi_level_with_spin_orbit_per_eV_per_atom": 0.2, "dimensions_of_bonding": 3, "is_polar": false, "nearest_neighbours_Å": {"Al–Al": 2.51, "Re–Al": 2.52}, "neighbours": {"Re": "10 Al at 2.52 to 2.66 Å", "Al1": "2 Re at 2.63 Å and 9 Al at 2.66 to 2.96 Å", "Al2": "10 Al at 2.51 to 2.96 Å and 1 Re at 2.52 Å", "Al3": "2 Re at 2.59 and 2.66 Å and 9 Al at 2.74 to 2.96 Å"}, "lowest_mixture_of_other_formulas": [{"formula": "ReAl12", "space_group": "Im-3", "share_of_atoms": 0.619, "formation_energy_eV_per_atom": -0.138, "structure_is_from": "the Materials Project"}, {"formula": "ReAl3", "space_group": "C2", "share_of_atoms": 0.381, "formation_energy_eV_per_atom": -0.372, "structure_is_from": "our own calculations"}], "energy_above_that_mixture_meV_per_atom": 15}, "measured": ["The measured superconducting critical temperature is 0.7 K (quoted by Ahmad et al., arXiv:2409.20221, 2024).", "Measured: density 5.1 g/cm³ (X-ray)."], "structure": {"cell": {"a": 7.592, "b": 6.573, "c": 8.99}, "sites": [["Re", "4c", 0, 0.0425, 0.25], ["Al", "8e", 0.1754, 0, 0], ["Al", "8f", 0, 0.3675, 0.1004], ["Al", "8g", 0.1808, 0.7078, 0.25]], "relaxed_in": "r²SCAN", "before_relaxation": {"source": "a calculated one from the Materials Project", "space_group": "Cmcm", "cell": {"a": 7.572, "b": 6.565, "c": 9.004}, "sites": [["Re", "4c", 0, 0.0432, 0.25], ["Al", "8e", 0.1754, 0, 0], ["Al", "8f", 0, 0.3676, 0.1003], ["Al", "8g", 0.1806, 0.708, 0.25]]}}, "notes_on_the_results": {"notes": ["The relaxed crystal is itself among the listed phases, one from the Materials Project, and the Materials Project or the COD lists a sample in its space group.", "No lower state came from starting with parallel or opposed spins.", "Its electrons could fill whole bands, but these overlap the next by at least 1.54 eV."]}, "run_times": {"relaxation_and_ground_state": ["Our DFT code, r²SCAN single point, 6 runs (14 atoms): from 7 s (144 k-points, light settings) to 29 s (144 k-points, spin-polarised, light settings) on 4 vCPUs (AMD EPYC), summing to 97 s.", "Our DFT code, r²SCAN single point, 5 runs: from 7 s (14 atoms, 400 k-points) to 13 s (28 atoms, 72 k-points, spin-polarised, light settings) on 16 vCPUs (AMD EPYC), summing to 55 s.", "Our DFT code, r²SCAN relaxation (14 atoms, 192 k-points, 5 steps): 10 s on 16 vCPUs (AMD EPYC).", "Our DFT code, r²SCAN single point with band energies (14 atoms, 216 k-points, bands at 187 k-points): 13 s on 16 vCPUs (AMD EPYC).", "Our DFT code, r²SCAN single point with density of states (14 atoms, 108 k-points, 864-point k-mesh for the density of states): 10 s on 16 vCPUs (AMD EPYC).", "Our DFT code, r²SCAN+SOC single point with density of states (14 atoms, 108 k-points, 864-point k-mesh for the density of states): 26 s on 16 vCPUs (AMD EPYC).", "Together these used 37 vCPU-minutes."]}}